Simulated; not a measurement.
{"formula": "AcRh2O6", "space_group": "P-31m", "property": "relaxed structure and formation energy", "method": {"name": "r²SCAN", "program": "dft", "known_error": "On oxides and halides in our tests, it missed measured formation enthalpies by 0.07 eV per atom and volumes by 1% on average."}, "notes": ["A learned potential took the relaxation's first steps, and DFT finished it. No distortion of lower symmetry was looked for, except any that an order of spins or orbitals brings, so the crystal may be unstable against one.", "The values with spin–orbit coupling rest on a further run, with no atom moved and the spins started along c. All the others leave it out.", "The hull is built from a list of measured and predicted phases of these elements, in the same method. Most of those were relaxed by a learned potential and then loosely by DFT, which in a few left the potential's cell as it was.", "In our tests the cohesive energies of 22 transition metals missed by 0.4 eV per atom on average, and a compound carries its elements' errors in proportion.", "The formation energy is relative to fcc Rh, fcc Ac and O₂ molecules.", "Our list of phases has no other structure of this formula, so none was compared.", "Actinium has no stable isotope, so this crystal is radioactive.", "Its gap is called direct or indirect in the zone of the magnetic cell, which is twice as large as the crystal's primitive cell and folds its bands.", "The magnetic orders were compared without spin–orbit coupling, which is strong on Rh, and can change which is lowest.", "r²SCAN can choose the wrong magnetic order, or give one to a crystal that really has none."], "caution": "Some of these results are doubtful; see the notes after them.", "values": {"formation_energy_eV_per_atom": -1.656, "energy_above_hull_meV_per_atom": 65, "cohesive_energy_eV_per_atom": 5.15, "band_gap_eV": 0.13, "gap_is_direct": false, "least_direct_gap_eV": 0.21, "density_g_per_cm3": 7.0, "volume_Å3_per_atom": 13.94, "magnetic_order": "antiferromagnetic", "kind_of_order_is_decided_in_this_method": true, "net_moment_μB_per_formula_unit": 0.0, "formation_energy_with_spin_orbit_eV_per_atom": -1.659, "band_gap_with_spin_orbit_eV": 0.13, "dimensions_of_bonding": 3, "is_polar": false, "nearest_neighbours_Å": {"Rh–O": 1.97, "Ac–O": 2.51}, "neighbours": {"Rh": "6 O at 1.97 Å [RhO₆ octahedron, angles 80 to 95°]", "Ac": "6 O at 2.51 Å [AcO₆ octahedron, angles 84 to 96°]", "O": "2 Rh at 1.97 Å (100° apart) and 1 Ac at 2.51 Å"}, "shortest_distances_of_other_pairs_Å": {"Rh–Rh": 3.01}, "lowest_mixture_of_other_formulas": [{"formula": "Ac4Rh6O19", "space_group": "I23", "share_of_atoms": 0.806, "formation_energy_eV_per_atom": -1.937, "structure_is_from": "Alexandria"}, {"formula": "RhO2", "space_group": "P4_2/mnm", "share_of_atoms": 0.167, "formation_energy_eV_per_atom": -0.956, "structure_is_from": "the Materials Project"}, {"formula": "O2", "space_group": "C2/m", "share_of_atoms": 0.028, "formation_energy_eV_per_atom": -0.028, "structure_is_from": "the Materials Project"}], "energy_above_that_mixture_meV_per_atom": 65}, "structure": {"cell": {"a": 5.217, "c": 5.321}, "sites": [["Rh", "2c", "1/3", "2/3", 0], ["Ac", "1b", 0, 0, 0.5], ["O", "6k", 0.3736, 0, 0.2023]], "relaxed_in": "r²SCAN", "before_relaxation": {"source": "a calculated one from the Alexandria database", "space_group": "P-31m", "cell": {"a": 5.298, "c": 5.297}, "sites": [["Rh", "2c", "1/3", "2/3", 0], ["Ac", "1b", 0, 0, 0.5], ["O", "6k", 0.3743, 0, 0.2065]]}}, "notes_on_the_results": {"notes": ["Through its 6 O, Rh shares edges with 3 Rh, and corners with 6 Ac. Through its 6 O, Ac shares corners with 12 Rh.", "Spin–orbit coupling changes the gap by at most a third, and on average narrows the direct gaps by under a third of the least one, so the bands are taken not to be inverted by it.", "Without a U, the gap in r²SCAN of a compound with moments on an open d shell can be several times too narrow."]}, "run_times": {"relaxation_and_ground_state": ["The learned potential PET-MAD, first guess at the structure, which DFT may not use (9 atoms): 10 s on 4 vCPUs (Intel Xeon).", "r²SCAN single point, 7 runs: from 13 s (9 atoms, 150 k-points, light settings) to 2.9 min (9 atoms, 150 k-points, spin-polarised, light settings) on 4 vCPUs (Intel Xeon), summing to 6.3 min.", "r²SCAN single point, 7 runs (spin-polarised): from 12 s to 83 s (both of those: 18 atoms, 96 k-points, light settings) on 16 vCPUs, summing to 3.8 min.", "r²SCAN relaxation (9 atoms, 7×7×7 k-mesh, spin-polarised, 6 steps): 51 s on 16 vCPUs (Intel Xeon).", "r²SCAN single point with band energies, 2 runs (18 atoms, 500 k-points, spin-polarised): 42 s (bands at 22 k-points) and 44 s (bands at 69 k-points) on 16 vCPUs (Intel Xeon).", "r²SCAN single point with band energies (18 atoms, 75 k-points, bands at 10 k-points, spin-polarised): 62 s on 4 vCPUs (Intel Xeon).", "r²SCAN+SOC single point with band energies, 2 runs (18 atoms, 75 k-points): 1.8 min (bands at 10 k-points) and 6.2 min (with a search for the band edges over many further k-points) on 16 vCPUs (Intel Xeon).", "Together these used 4.2 vCPU-hours."]}}